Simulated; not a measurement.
{"formula": "CuAgZn6", "space_group": "P4/mmm", "property": "plasma frequency and Fermi velocity", "method": {"name": "r²SCAN", "program": "The DFT code and BoltzTraP2 26.3.1", "known_error": "In our tests on 28 metals, its plasma frequencies missed the measured ones by 13% in the median and were mostly too high, most of all in the magnets Fe and FeSn, at 1.7 and 2.6 times the measured."}, "notes": ["BoltzTraP2 interpolated the bands from 441 irreducible k-points. The sums over the Fermi surface are at 300 K, without spin–orbit coupling. The plasma frequency is Drude's, unscreened. All electrons are taken to have one mean free path λ, which isn't calculated. Correlations that make electrons heavier are left out."], "caution": "The crystal's structure or ground state is in some doubt; see the notes after the results.", "values": {"plasma_frequency_eV": 8.28, "rms_fermi_velocity_1e5_m_per_s": 14.2, "resistivity_times_mean_free_path_1e-16_ohm_m2": 10.6, "lowest_plasma_frequency_eV": 8.14, "highest_plasma_frequency_eV": 8.55, "resistivity_times_mean_free_path_along_best_axis_1e-16_ohm_m2": 10.1, "resistivity_times_mean_free_path_along_worst_axis_1e-16_ohm_m2": 10.9}, "structure": {"cell": {"a": 5.966, "c": 3.135}, "sites": [["Cu", "1a", 0, 0, 0], ["Ag", "1c", 0.5, 0.5, 0], ["Zn", "2f", 0, 0.5, 0], ["Zn", "4k", 0.2367, 0.2367, 0.5]], "relaxed_in": "r²SCAN", "starting_structure": "a calculated one from the Alexandria database"}, "ground_state": {"method": "r²SCAN", "program": "dft", "energy_above_hull_meV_per_atom": 48, "magnetic_order": "none"}, "notes_on_the_results": {"notes": ["The plasma frequency is 8.14 eV in the ab plane and 8.55 along c, with a root mean square of 8.28. On their own k-mesh, these sums have 0.18 states per eV and atom at the Fermi level.", "The resistivity times λ is 10.9 × 10⁻¹⁶ Ω m² in the ab plane and 10.1 along c, with a harmonic mean of 10.6.", "The remaining notes are on the crystal's structure and ground state.", "Another structure of this formula, one from OQMD in space group Pmm2, lies 35 meV per atom below the crystal."]}, "run_times": {"this_property": ["r²SCAN single point with band energies, 2 runs (8 atoms, 400 k-points): 24 s (bands at 80 k-points) and 39 s (bands at 190 k-points) on 4 vCPUs (Intel Xeon).", "r²SCAN single point with band energies, 3 runs (8 atoms, 400 k-points): from 18 s to 21 s (both of those: bands at 320 k-points) on 16 vCPUs (Intel Xeon), summing to 58 s.", "BoltzTraP2, band interpolation and Boltzmann transport, 3 runs (8 atoms): from 9 s (4 bands, 80 irreducible k-points) to 11 s (5 bands, 190 irreducible k-points) on 4 vCPUs (Intel Xeon), summing to 30 s.", "Together these used 22 vCPU-minutes."]}}